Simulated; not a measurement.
{"formula": "Y6BiSb3Te2", "space_group": "C2/m", "property": "optical response and colour of a metal", "method": {"name": "r²SCAN+rVV10", "program": "dft", "known_error": "In our tests on 21 metals, its reflectance near 633 nm missed the measured one by 4 percentage points in the median, but by 19 to 28 in copper, TiN and AuAl₂, and in an earlier test by 38 in VN."}, "notes": ["The spectrum is that of independent particles, without local fields or spin–orbit coupling. The free electrons' damping isn't calculated, but taken as 0.1 eV. The transitions between bands are smeared by 0.1 eV, and their lifetimes, which would smooth peaks and dips, are left out.", "A reflectance is a flat surface's at normal incidence, and the colour is that of its mirror reflection in daylight. They and ε are means over polarisations. The film is free-standing and has that mean ε, and the sunlight is AM1.5G. The sphere is far smaller than the wavelength, and a value for a range is a mean over photon energy.", "The lowest plasmon is taken as the first energy at which ε₁ rises through zero with an ε₂ under 2, or under 5 if that zero is sharp. The strongest peak of energy loss can lie far higher."], "structure": {"cell": {"a": 19.089, "b": 4.376, "c": 8.754, "beta": 103.4}, "sites": [["Y", "4i", 0.1638, 0, 0.5893], ["Y", "4i", 0.1677, 0, 0.0761], ["Y", "4i", 0.4976, 0, 0.2525], ["Bi", "2a", 0, 0, 0], ["Sb", "2c", 0, 0, 0.5], ["Sb", "4i", 0.3324, 0, 0.1673], ["Te", "4i", 0.3326, 0, 0.6655]], "relaxed_in": "r²SCAN+rVV10", "starting_structure": "a calculated one from the Alexandria database"}, "values": {"unscreened_plasma_energy_of_free_electrons_eV": 3.86, "least_unscreened_plasma_energy_over_polarisations_eV": 3.75, "polarisation_of_plasmon_and_onset": "none, as they are those of the mean ε", "lowest_plasmon_eV": 1.05, "interband_onset_eV": null, "width_of_clear_window_above_plasmon_eV": 0.0, "reflectance_percent": {"450 nm": 37, "550 nm": 35, "633 nm": 31, "650 nm": 31}, "permittivity_at_633_nm": {"ε1": 9.1, "ε2": 6.4}, "interband_ε2": {"0.5 eV": 1.9, "0.75 eV": 0.53, "1 eV": 0.97, "1.25 eV": 3.5, "1.5 eV": 4.7, "2 eV": 6.5, "3 eV": 9.8, "5 eV": 10}, "colour_CIELAB": {"L*": 65, "a*": -3, "b*": -3, "C*": 4}, "sunlight_absorbed_by_an_opaque_piece_percent": 62, "daylight_through_a_10_nm_film_percent": 43, "width_of_hyperbolic_range_eV": 0.0, "absorption_of_a_small_sphere_in_water_um2_per_um3": {"400 to 700 nm": 11, "700 to 1350 nm": 11}, "mean_interband_ε2_from_800_to_2500_nm": 2.1}, "ground_state": {"method": "r²SCAN+rVV10", "program": "dft", "energy_above_hull_meV_per_atom": 2, "magnetic_order": "none"}, "notes_on_the_results": {"notes": ["The free electrons' plasma energy is 3.86 eV (3.9 along b, 3.9 at 27° from c and 3.8 at 13° from a). With the transitions between bands, the lowest plasmon lies at 1.05 eV, where the mean ε₁ rises through zero and ε₂, with the free electrons' part, is 2.6. With such a loss a zero counts only if its width is under a fifth of its energy, and this one's width is 0.16 eV, which depends on the assumed damping.", "Up to 8 eV, the mean ε₂ of the transitions between bands has a local peak of 11 at 3.9 eV. It is already over 1 at 0.3 eV, the lowest energy that is looked at, so no onset is given. But it falls under 1 higher up. Counting only energies below 5 eV, it stays there longest from 0.61 eV, and that stretch ends at 1.00 eV. It is over 1 at the plasmon, so no clear window, in which it would stay under 1, opens there.", "Between 0.5 and 5 eV, a small sphere of it in water absorbs with its most prominent peak at 0.96 eV, where its cross-section for each volume is 41 μm² per μm³ and ε is −3.4 + 2.3i for the polarisation that absorbs most. The sphere's plasmon needs ε₁ near −3.5 and a small ε₂.", "From 4.97 eV to 5.08 eV, ε₁ is negative for one polarisation and positive for another. But to count as hyperbolic it has to be larger in size than ε₂ in both, and no such range is 0.05 eV wide. Within that stretch it comes nearest at 5.03 eV, where ε is −0.31 + 9.7i at 6° from a and 0.33 + 11i along b."]}, "run_times": {"this_property": ["r²SCAN+rVV10 single point with independent-particle optics (12 atoms, 200 k-points, 100-point k-mesh for the optics, 206 bands, k·p interpolation between the k-points): 93 s on 16 vCPUs (AMD EPYC)."]}}